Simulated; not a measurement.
{"property": "core-level binding energies and their shifts (XPS)", "surface": "dried amorphous SiO₂, with strained, exposed Si and 1.4 free OH per nm²", "species": "GaMe3 (trimethylgallium), after a reaction on the surface. It is split into C2H6Ga (bonded to the surface's O) and CH3 (bonded to the surface's Si). Within the adsorbate 1 Ga–C bond opened. Within the slab 1 Si–O bond opened.", "series": ["Core levels of the products of the adsorption of the compounds MMe3 on dried amorphous SiO₂, with strained, exposed Si and 1.4 free OH per nm², changing the central atom M", "Core levels of the products of the adsorption of GaMe3 on amorphous SiO₂, changing how the surface is ended"], "slab": "The slab was cut from a glass that the learned potential PET-MAD-S 1.6 quenched from the melt, and that r²SCAN+rVV10 relaxed to zero stress. Its lower part is held, and the cut bonds there are capped with H or OH. That potential chose which silanols to condense, and annealed the top, and r²SCAN+rVV10 then chose among several forms. Here its cell has 58 O, 29 Si, 17 H, Ga and 3 C in all, on 1.45 nm², which makes 0.69 of the added species per nm². This is one patch of 1.5 nm² of one glass, whose sites differ from each other and from other patches'. It has strained small rings, and hollows about 5 Å deep. Its two silanols are a vicinal pair, with no hydrogen bond. One top Si is strongly flattened, and may be unusually reactive. The clean face is metastable, as a rearranged form of a slab of 95 atoms lies about 2.4 eV lower in r²SCAN+rVV10.", "definition": "A binding energy is the energy that takes one electron out of that atom's core shell, with the other electrons relaxed and the nuclei held, as in the main line of an X-ray photoelectron spectrum (XPS). It counts from the clean face's vacuum level, with the substrate's own lines held where they are on the clean face, as spectra are aligned in practice. A measured spectrum counts from the sample's Fermi level, and so lies several eV lower, so it's the distances between the lines here, the substrate's included, that compare with one. A shift is this line less the other, so that a positive one is a higher binding energy. Its initial-state part is the change in the depth of the shell's Kohn–Sham level without a hole, and its final-state part is the rest, which is negative where the hole is better screened. Satellites, multiplets and vibrations are left out.", "method": "Plane-wave PAW DFT in VASP 6.6.1, in r²SCAN, HSE06 and PBEsol, all on that one structure, with a cutoff of 450 eV, real-space projectors, Gaussian smearing of 0.05 eV, the Γ point, and the Coulomb kernel cut off across the vacuum. The PAW files are O, Si_GW, H, Ga_d and C. Each energy is the difference of two self-consistent total energies, with and without the hole (ΔSCF). The hole is spherical and has no spin, and the rest of the core is frozen. The runs have no spin. The electron leaves the slab. Our own classical correction turns the thin slab, with a hole in every cell, into a thick solid with one hole. It treats the hole as a charge in a layered dielectric (after Komsa and Pasquarello, Phys. Rev. Lett. 110, 095505, 2013), whose permittivity is the slab's own answer to a field in r²SCAN. With a hole the bands' fillings are held, with few or no empty bands, so VASP's warnings of too few bands and of their order are expected. The energy is minimised until a step gains under 3 meV, or for at most 16 steps (twice, if those still gain over 30), in PBEsol from the ground state's orbitals, and then in each other functional from the last one's. That aims at the state which grows out of the ground state, though where the hole pulls an empty level down, electrons can drift into it. Charges are Bader's, from critic2, and count the hole's own. They're only a rough guide to a shift, since a hole makes its atom's basin swell, and the border between two atoms of one element moves easily. So a species' gain of Bader electrons overstates what the hole draws from the slab, most of all where its atom is bonded to the surface. A bond here is a distance within about 0.4 Å of the sum of two covalent radii.", "scale": "The calculation gives only differences, so each functional is made to match one measured line of each element, which no shift depends on: Ga 2p3/2 at 1116.4 eV from the Fermi level in gallium (as given by the X-Ray Data Booklet), with HSE06 made to match r²SCAN on GaMe3 gas instead; C 1s at 290.84 eV in CH4 gas (as given by Wang and Chong, 2025); Si 2p3/2 at 107.1 eV in SiH4 gas (our estimate from the 107.3 eV that Ozaki et al., 2016 give for Si 2p, which we take for the doublet's centre); O 1s at 539.9 eV in H2O gas (as given by Ozaki et al., 2016). ", "known_errors": "Our lab check was on OH, water and small molecules on oxides, half of them on TiO₂. r²SCAN missed 14 measured shifts between two lines of one element in one sample by 0.30 eV on average, or 11% of their mean size (HSE06 by 0.31 eV and PBEsol by 0.29 eV), and by 1.1 at most, and had the right sign in 14 of the 14 of 0.2 eV or more. It missed 4 distances between lines of unlike elements by 0.34 eV on average, or 0.16% (HSE06 by 0.26 eV and PBEsol by 0.53 eV), and by 0.5 at most. That met our own marks. It had no case like this one, with such a species on this sort of substrate, so these values' errors may be larger. The scale of Ga is set in a metallic crystal, and carries over to other materials less well. On such scales r²SCAN's binding energies of gases were off from measurements by -0.1 to +0.1 eV for Sn, -1.2 to -0.3 eV for Ti, -1.1 to -0.3 eV for Cr, +0.3 to +0.4 eV for Fe and +0.2 to +0.9 eV for Co (at most 0.3%), and no other element was tested. A distance between such a line and another element's has that error too, and shifts between like compounds should be surer. On the molecules by which we chose the PAW files, r²SCAN's shifts differed on average from those of all-electron PySCF, whose whole core relaxes, by 0.04 eV for Ga (2%; 4 molecules; 0.29 eV in the final-state part alone), 0.05 eV for C (1%; 10 molecules; 0.03 eV in the final-state part alone), 0.18 eV for Si (7%; 6 molecules; 0.11 eV in the final-state part alone) and 0.03 eV for O (2%; 8 molecules; 0.05 eV in the final-state part alone). In tests on a few insulators and semiconductors, a line moved by 0.03 eV on average and 0.16 at most with the holes twice as far apart, at the same coverage (21 holes, in PBEsol); by 0.03 eV on average and 0.10 at most with a thicker slab (9 holes, in PBEsol); by 0.01 eV on average and 0.08 at most with a finer k-mesh (15 holes, in PBEsol); by 0.03 eV on average and 0.13 at most with a cutoff of 600 eV and exact projectors (9 holes, in r²SCAN). Between our thin slabs of one compound, the distance of the substrate's own lines from each other varies by up to about 0.4 eV (0.7 in SrTiO₃). No shift of a surface species from a free molecule was checked against measurements, and such a one also has the error of the face's vacuum level. The lines are for this coverage, and include the field of the species in the other cells. In three PBEsol tests outside metals, a quarter of the coverage moved a line by 0.14 to 0.37 eV, or 14 to 27% of the species' change to the vacuum level. A line also depends on its structure: bonds 0.02 Å shorter moved one molecule's Hf 4f by 0.22 eV.", "substrate": {"about": "Its own lines are of a hole on one atom near the clean slab's middle, which is only 5 Å under its outermost atoms, moved by their initial-state shifts to the mean of that element's atoms there.", "binding_energy_eV": {"Si 2p3/2": {"r²SCAN": 108.81, "HSE06": 108.85, "PBEsol": 108.57}, "O 1s": {"r²SCAN": 538.17, "HSE06": 538.16, "PBEsol": 538.18}}, "standard_deviation_of_those_atoms'_levels_in_r²SCAN_eV": {"Si": 0.18, "O": 0.16}, "electronic_permittivity_in_the_slab's_middle_in_r²SCAN": 2.3, "change_of_the_vacuum_level_from_the_clean_face's_in_r²SCAN_eV": -0.61}, "lines": [{"line": "Ga 2p3/2", "atom": "Ga1", "which_is": "Ga in C2H6Ga, bonded to 2 C, and to O of the surface", "atoms_like_it_with_itself": 1, "bond_lengths_ang": {"C": [1.93, 1.94], "surface O": [1.81]}, "height_over_the_clean_face's_outermost_heavy_atom_ang": 0.6, "binding_energy_eV": {"r²SCAN": 1123.66, "HSE06": 1123.71, "PBEsol": 1123.5}, "shifts": [{"from": "free GaMe3's Ga bonded to 3 C", "eV": {"r²SCAN": 0.51, "HSE06": 0.55, "PBEsol": 0.43}, "initial-state_part_in_r²SCAN_eV": 1.07, "final-state_part_in_r²SCAN_eV": -0.56}], "in_r²SCAN": {"bader_charge_without_and_with_the_hole_e": [1.41, 1.72], "species'_gain_of_bader_electrons_with_the_hole": 0.21, "correction_for_the_hole's_images_already_included_eV": 2.38}}, {"line": "C 1s", "atom": "C2", "which_is": "C in CH3, bonded to 3 H, and to Si of the surface", "atoms_like_it_with_itself": 1, "bond_lengths_ang": {"H": [1.09, 1.09, 1.09], "surface Si": [1.84]}, "height_over_the_clean_face's_outermost_heavy_atom_ang": 0.1, "binding_energy_eV": {"r²SCAN": 290.27, "HSE06": 290.33, "PBEsol": 290.29}, "shifts": [{"from": "free GaMe3's C bonded to 3 H and Ga", "eV": {"r²SCAN": 0.7, "HSE06": 0.74, "PBEsol": 0.62}, "initial-state_part_in_r²SCAN_eV": 1.1, "final-state_part_in_r²SCAN_eV": -0.4}], "in_r²SCAN": {"bader_charge_without_and_with_the_hole_e": [-0.81, -1.42], "species'_gain_of_bader_electrons_with_the_hole": 0.21, "correction_for_the_hole's_images_already_included_eV": 2.31}}, {"line": "C 1s", "atom": "C3", "which_is": "C in C2H6Ga, bonded to 3 H and Ga", "atoms_like_it_with_itself": 2, "bond_lengths_ang": {"H": [1.09, 1.09, 1.09], "Ga": [1.93]}, "height_over_the_clean_face's_outermost_heavy_atom_ang": 0.4, "binding_energy_eV": {"r²SCAN": 289.75, "HSE06": 289.77, "PBEsol": 289.79}, "shifts": [{"from": "free GaMe3's C bonded to 3 H and Ga", "eV": {"r²SCAN": 0.17, "HSE06": 0.18, "PBEsol": 0.12}, "initial-state_part_in_r²SCAN_eV": 0.96, "final-state_part_in_r²SCAN_eV": -0.79}], "in_r²SCAN": {"bader_charge_without_and_with_the_hole_e": [-0.4, -1.23], "species'_gain_of_bader_electrons_with_the_hole": 0.11, "range_of_the_like_atoms'_initial-state_shifts_from_this_one_eV": [0.0, 0.14], "correction_for_the_hole's_images_already_included_eV": 2.36}}, {"line": "Si 2p3/2", "atom": "Si4", "which_is": "surface Si bonded to 3 O, and to C of the species", "atoms_like_it_with_itself": 1, "bond_lengths_ang": {"O": [1.62, 1.63, 1.65], "species C": [1.84]}, "height_over_the_clean_face's_outermost_heavy_atom_ang": -1.4, "binding_energy_eV": {"r²SCAN": 108.28, "HSE06": 108.33, "PBEsol": 108.1}, "shifts": [{"from": "the substrate's own line", "eV": {"r²SCAN": -0.53, "HSE06": -0.52, "PBEsol": -0.47}, "initial-state_part_in_r²SCAN_eV": -0.46, "final-state_part_in_r²SCAN_eV": -0.07}], "in_r²SCAN": {"bader_charge_without_and_with_the_hole_e": [3.12, 3.03], "correction_for_the_hole's_images_already_included_eV": 2.2}}, {"line": "O 1s", "atom": "O5", "which_is": "surface O bonded to Si, and to Ga of the species", "atoms_like_it_with_itself": 1, "bond_lengths_ang": {"Si": [1.59], "species Ga": [1.81]}, "height_over_the_clean_face's_outermost_heavy_atom_ang": -0.9, "binding_energy_eV": {"r²SCAN": 536.63, "HSE06": 536.59, "PBEsol": 536.7}, "shifts": [{"from": "the substrate's own line", "eV": {"r²SCAN": -1.54, "HSE06": -1.57, "PBEsol": -1.47}, "initial-state_part_in_r²SCAN_eV": -1.05, "final-state_part_in_r²SCAN_eV": -0.49}], "in_r²SCAN": {"bader_charge_without_and_with_the_hole_e": [-1.47, -0.84], "correction_for_the_hole's_images_already_included_eV": 2.26}}], "agreement_of_the_functionals": {"shifts_whose_sign_they_agree_on": 5, "shifts_whose_sign_they_disagree_on": 0, "their_mean_span": "0.09 eV, or 13% of the shifts' mean size"}, "clean_face's_top_atoms'_binding_energies_in_r²SCAN_eV": ["O bonded to H and Si, 0.3 Å deep: 538.64", "Si bonded to 4 O, 1.1 Å deep: 109.34", "O bonded to 2 Si, 1.6 Å deep: 537.91"], "structure": {"about": "In Å, with z along the outward normal. The atoms with lines are numbered, and the rest of the species and the slab's nearest atoms follow.", "cell_ang": [[12.048, 0.0, 0.0], [-0.184, 12.041, 0.0], [0.0, 0.0, 23.0]], "atoms": ["Ga1 0.00 0.00 0.00", "C2 3.00 2.43 -0.43", "C3 1.16 -1.54 -0.20", "Si4 2.03 2.26 -1.98", "O5 -1.09 0.11 -1.44", "H 4.05 2.21 -0.62", "H 2.66 1.74 0.35", "H 2.92 3.45 -0.05", "C -0.32 1.33 1.38", "H -1.39 1.55 1.44", "H 0.19 2.26 1.11", "H 0.04 1.01 2.35", "H 1.20 -1.81 -1.25", "H 2.17 -1.34 0.15", "H 0.77 -2.39 0.37", "Si -2.24 1.07 -1.98", "O 2.57 3.30 -3.09", "O 0.48 2.69 -1.73", "O 2.19 0.71 -2.54", "O -3.68 0.44 -1.51", "O -2.25 0.99 -3.65", "O -2.02 2.63 -1.42", "H -1.19 -3.59 -1.17", "O 3.89 -3.10 -1.16", "O -0.95 -4.46 -0.84", "Si 2.24 3.73 -4.61", "Si 3.19 -0.05 -3.59", "O 1.62 -4.82 -1.42", "O 3.92 -5.73 -0.73", "O -0.15 -0.48 -4.33", "Si -0.82 3.67 -1.87", "O 4.17 1.07 -4.18", "O 4.04 -1.27 -2.95", "Si -1.03 0.81 -4.72", "O -0.16 2.15 -4.53", "Si 3.21 -4.56 -1.61", "H 4.82 -5.58 -0.45", "O 0.84 -2.83 -4.65", "O 2.14 2.42 -5.55"]}, "run_times": ["the ground state of a slab in VASP, in PBEsol and then r²SCAN and then HSE06, with its answer to a field (108 atoms): 670 s on 16 vCPUs (Intel Xeon).", "a core hole of a slab in VASP, in PBEsol and then r²SCAN and then HSE06, 5 runs (108 atoms): 470 to 604 s each on 16 vCPUs (AMD EPYC)."]}